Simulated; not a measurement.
{"subject": "Diffusion of one Ru adatom on Cu(111) with Si in a quarter of its top layer", "series": ["Adatoms on Cu(111) with Si in a quarter of its top layer, in which the adatom changes", "Ru adatoms on Cu(111), with a solute in a quarter of its top layer, in which the solute changes"], "substrate": "The cell has Cu₆₀Si₄ and one adatom, in 10.07 × 10.07 Å at 60°, and is 21.7 Å high. It was cut from the fcc crystal (a = 3.561 Å in r²SCAN+rVV10), with close-packed rows along x, and its lowest 32 atoms are held. The added element's arrangement is a chosen model, p(2×2), and wasn't compared with others, such as mixed, clustered or misfitted ones. The clean slab was relaxed in each semilocal method, also from one random shake, which found nothing lower by over 0.02 eV. No other reconstruction was tried, whatever the real face does.", "method": {"r²SCAN+rVV10": "Plane-wave PAW in the DFT code, with a cutoff of 450 eV (the middle of a smooth one), 3 × 3 k-points centred on Γ, Gaussian smearing of 0.15 eV extrapolated to zero, and a dipole correction. Spin is collinear, with a free moment. Each site and saddle is converged to 0.03 eV/Å on DFT's own forces, and each saddle's DFT curvature along its path is negative or nearly zero, unless a doubt says otherwise. Forces had an SCF tolerance of 1e-6 eV an atom, which is looser than the default. Each energy had the default, and the program's search for lower electronic states.", "PBEsol": "Converged in the same way at its own lattice constant (+0.1%), with a cutoff of 420 eV. Its points began at r²SCAN+rVV10's, and it had no search of its own for other sites or paths.", "RPBE": "Converged in the same way at its own lattice constant (+3.2%), with a cutoff of 420 eV. r²SCAN+rVV10's points didn't give its barriers, so it had a search of its own, from those paths.", "search": "The learned potential PET-MAD-S v1.6.0 and then PET-OMat-S v1.0.0, corrected to this case's 29 r²SCAN+rVV10 points, proposed the structures. From 10 unlike places it found 1 site and traced 3 paths between sites, and 3 exchanges with one surface atom, of which DFT followed the lowest if it came within about 0.6 eV of the hops. Every energy here is DFT's, but which sites a saddle joins, and the stability of each point in other directions, rest on that corrected potential.", "left_out": "The energies have no zero-point or thermal part, and no spin–orbit coupling. The cell is neutral, and the surface has no defects but those named."}, "known_errors": ["No measurement on a strained, capped, alloyed or partly covered metal was compared. Against 87 measured barriers on flat faces, mostly of metals, r²SCAN+rVV10's median error is 26% (0.08 eV), more often too high than too low, which misses our mark of 20%. Between cases that share an adatom or a substrate and differ by over 0.1 eV, it has the right order in 169 of 186 pairs, with a mean error of 47% of the mean difference. The measurements have errors too, and those of different laboratories sometimes differ severalfold. On the 67 that all three have, the median errors are 25% in r²SCAN+rVV10, 26% in PBEsol and 19% in RPBE.", "Against 26 measured adsorption energies of metal atoms, nearly all on metals, r²SCAN+rVV10's median error is 26% (0.53 eV; always guessing the measured median gives 15%), and it binds too strongly in 21. That misses our mark of 10%.", "A harder search from other starts, begun on another potential, was made for 24 random cases of this sort. It changed none of 31 barriers by over 0.03 eV, and 2 more had a value in only one of the searches. Rearranged structures are only met by chance, and it met one over 0.1 eV below the usual search's lowest in 1 of those cases. In one its lowest site was 1.6 eV (20%) higher.", "In 15 random cases on flat metals, two more layers with a finer k-mesh and more vacuum changed barriers by a mean of 0.01 eV (2% of their mean size) and at most 0.03 eV, and adsorption energies by a mean of 0.04 eV (1% or less of their mean size) and at most 0.14 eV. In 1 case the larger cell gave no barrier. In one more the two cells' lowest sites were unlike structures, 2.8 eV apart.", "In 11 random cases on flat metals, a wider cell changed barriers by a mean of 0.01 eV (3% of their mean size) and at most 0.07 eV, and adsorption energies by a mean of 0.04 eV (1% of their mean size) and at most 0.11 eV. In one more the two cells' lowest sites were unlike structures, 1.1 eV apart."], "meanings": "An adsorption energy is from the clean slab and the free atom, and is negative where the atom binds. A barrier for hopping is the highest saddle on the lowest route that was found from the adatom's lowest site to a copy of it, less that site's energy. A structure counts as rearranged, and not as a site, if an atom of the slab has left its place, or if the adatom lies over 2 Å below where it would touch the slab from above (by covalent radii). In an exchange the adatom takes a surface atom's place, and that atom becomes the adatom. Its barrier also counts from the lowest site.", "doubts": ["Some of these results are doubtful; see the notes after them."], "energies_eV": {"barrier for hopping, in the easiest direction": {"r²SCAN+rVV10": 0.961, "PBEsol": 1.436, "RPBE": 1.347}, "barrier for exchange with a surface atom": {"r²SCAN+rVV10": 0.944, "PBEsol": 1.068, "RPBE": 0.812}, "adsorption energy": {"r²SCAN+rVV10": -4.057, "PBEsol": -5.037, "RPBE": -3.832}, "energy after an exchange, from the adatom's lowest site": {"r²SCAN+rVV10": -1.336}}, "agreement_between_methods": ["The barrier for hopping spans 0.475 eV among these 3 methods, or 38% of their mean size.", "The adsorption energy spans 1.205 eV among these 3 methods, or 28% of their mean size.", "Of the easiest hop and exchange, exchange is lower in PBEsol and RPBE, while the two lie within 0.02 eV in r²SCAN+rVV10.", "They agree on the sign of each energy that more than one of them gives."], "rates_per_second": {"about": "At 25, 100, 250 and 400 °C, for crossing one copy of that saddle from the site that its barrier counts from, by transition-state theory with no tunnelling or recrossing. Every method takes r²SCAN+rVV10's prefactors, which treat the adatom alone, on a held slab, as a quantum harmonic oscillator. The prefactors haven't been checked against measurements, and an error of 0.1 eV in a barrier changes a rate 49-fold at 25 °C and 5.6-fold at 400 °C.", "hopping, in the easiest direction": {"prefactor": "4.6e12, 4.5e12, 4.5e12, 4.5e12 (from vibrations of 2.1, 4.0 and 5.7 THz at the site, and 2.2 and 4.9 THz across the saddle)", "r²SCAN+rVV10": "2.6e-4, 4.7e-1, 2.5e3, 2.8e5", "PBEsol": "2.4e-12, 1.8e-7, 6.6e-2, 7.9e1", "RPBE": "7.7e-11, 2.9e-6, 4.7e-1, 3.7e2", "fastest_over_slowest": "1.1e8, 2.6e6, 3.8e4, 3.6e3"}, "exchange with a surface atom": {"prefactor": "4.6e12, 4.5e12, 4.5e12, 4.5e12 (assumed to be that for hopping in the easiest direction, so these rates may be tenfold off or more)", "r²SCAN+rVV10": "5.0e-4, 8.0e-1, 3.6e3, 3.8e5", "PBEsol": "4.0e-6, 1.7e-2, 2.3e2, 4.5e4", "RPBE": "8.6e-2, 4.9e1, 6.7e4, 3.7e6", "fastest_over_slowest": "2.1e4, 2.9e3, 2.9e2, 83"}}, "routes_in_r²SCAN+rVV10": {"barrier for hopping, in the easiest direction": "Routes of this height span the whole plane. On the corrected potential one of them has 4 moves, of 1.0, 3.0, 1.0 and 1.1 Å, and advances by (2.5, -4.4) Å.", "barrier for exchange with a surface atom": "On the corrected potential the Si atom that is pushed out ends 2.2 Å from where the adatom was."}, "sites_and_saddles_in_r²SCAN+rVV10": {"lowest site": {"place": "0.2 Å from a bridge", "nearest_neighbours_A": "1 Si at 2.19, 1 Cu at 2.39, 1 Cu at 2.62, 1 Cu at 2.64", "height_over_the_clean_slab's_outermost_atom_A": 1.63, "most_displaced_atom_of_the_slab": "Si, by 0.27 Å", "adatom's_Bader_charge_e": -0.54, "adatom's_Hirshfeld_moment_muB": 1.64, "cell's_moment_muB": 1.3, "change_in_the_work_function_eV": -0.5, "atoms_around_the_adatom_A": "Ru 0.00 0.00 0.00; Si -1.27 -0.01 -1.79; Cu 1.72 -0.02 -1.66; Cu 0.23 2.10 -1.55; Cu 0.24 -2.14 -1.53; Cu -2.33 2.19 -1.63; Cu -2.33 -2.22 -1.64; Cu 0.22 -0.73 -3.68; Cu 2.74 2.21 -1.61; Cu 2.75 -2.25 -1.62; Cu -3.63 -0.03 -1.65; Cu -1.05 1.44 -3.72"}, "saddle of the hop": {"energy_over_the_lowest_site_eV": 0.961, "place": "an fcc hollow (above no atom of the second layer)", "nearest_neighbours_A": "1 Cu at 2.43, 2 Cu at 2.46", "height_over_the_clean_slab's_outermost_atom_A": 1.91, "most_displaced_atom_of_the_slab": "Cu, by 0.08 Å", "adatom's_Bader_charge_e": 0.16, "adatom's_Hirshfeld_moment_muB": 2.66, "cell's_moment_muB": 2.97, "change_in_the_work_function_eV": -0.64, "adatom's_rough_share_of_the_motion_along_the_path": 0.77, "atoms_around_the_adatom_A": "Ru 0.00 0.00 0.00; Cu 0.00 1.45 -1.96; Cu 1.30 -0.83 -1.92; Cu -1.30 -0.83 -1.92; Si 2.52 1.38 -1.88; Si -2.52 1.38 -1.89; Si 0.00 -2.99 -1.90"}, "saddle of the exchange": {"energy_over_the_lowest_site_eV": 0.944, "nearest_neighbours_A": "1 Si at 2.16, 1 Cu at 2.39, 1 Cu at 2.45, 1 Cu at 2.69, 1 Cu at 2.73", "height_over_the_clean_slab's_outermost_atom_A": 1.25, "most_displaced_atom_of_the_slab": "Si, by 1.94 Å, with its neighbours 1 Ru at 2.16, 1 Cu at 2.19, 1 Cu at 2.37 Å", "adatom's_Bader_charge_e": -0.56, "adatom's_Hirshfeld_moment_muB": 1.49, "cell's_moment_muB": 1.41, "change_in_the_work_function_eV": -0.16, "adatom's_rough_share_of_the_motion_along_the_path": 0.56, "atoms_around_the_adatom_A": "Ru 0.00 0.00 0.00; Si 1.55 1.49 0.18; Cu -0.67 -1.83 -1.39; Cu -2.02 0.51 -1.28; Cu 1.82 -1.55 -1.22; Cu -0.41 2.45 -1.14; Cu -0.57 -0.17 -3.25; Cu 3.20 0.57 -1.25; Cu -3.17 -1.68 -1.25; Cu 1.92 -0.18 -3.31; Cu 2.09 2.91 -1.40; Cu 0.71 1.98 -3.32; Cu 0.72 -3.84 -1.24; Cu 0.67 -2.37 -3.37"}, "end of the exchange": {"energy_over_the_lowest_site_eV": -1.336, "nearest_neighbours_A": "1 Si at 2.19, 2 Cu at 2.52, 1 Cu at 2.53, 2 Cu at 2.54, 2 Cu at 2.57, 2 Cu at 2.63", "height_over_the_clean_slab's_outermost_atom_A": -0.07, "most_displaced_atom_of_the_slab": "Si, by 2.14 Å, with its neighbours 1 Ru at 2.19, 2 Cu at 2.39 Å", "place": "in the place of the atom that it pushed out", "adatom's_Bader_charge_e": -0.76, "adatom's_Hirshfeld_moment_muB": 0.0, "change_in_the_work_function_eV": -0.03, "atoms_around_the_adatom_A": "Ru 0.00 0.00 0.00; Si 1.08 0.62 1.81; Cu 0.03 1.49 -2.03; Cu 1.30 -0.72 -2.03; Cu -1.27 -0.74 -2.06; Cu -2.54 0.01 0.07; Cu -1.27 -2.20 0.07; Cu -1.26 2.24 0.08; Cu 1.31 -2.21 0.08; Cu 2.63 0.00 0.09; Cu 1.31 2.27 0.09; Cu 0.02 -2.88 -2.01; Cu -2.48 1.46 -2.01; Cu 2.53 1.46 -2.01"}}, "in_the_other_searches": {"RPBE": {"lowest site": {"place": "0.6 Å from an hcp hollow (above an atom of the second layer)", "nearest_neighbours_A": "1 Si at 2.17, 2 Cu at 2.49", "size_of_the_adatom's_moment_muB": 0.0}, "saddle of the easiest hop": {"place": "an hcp hollow (above an atom of the second layer)", "nearest_neighbours_A": "1 Cu at 2.46, 2 Cu at 2.50", "size_of_the_adatom's_moment_muB": 2.42}}}, "clean_surface": {"work_function_eV": {"r²SCAN+rVV10": 4.91, "PBEsol": 4.9, "RPBE": 4.6}, "top_layer's_d_band_centre_from_the_Fermi_level_eV": {"r²SCAN+rVV10": {"Cu": -2.83}}}, "free_atom": {"moment_muB": {"r²SCAN+rVV10": 4.0, "PBEsol": 4.0, "RPBE": 4.0}}, "notes_on_the_results": {"doubts": ["r²SCAN+rVV10 converged on a lower saddle than the one given, which the search's last paths don't include, so it may have missed a lower route.", "RPBE converged on a lower minimum than the one given, which the search's last paths don't include, so it may have missed a lower site.", "The methods give the adatom unlike spins at its lowest site, with 1.6 μB in r²SCAN+rVV10, 0.0 μB in PBEsol and 0.0 μB in RPBE."]}, "run_times": ["r²SCAN+rVV10 relaxation of a bulk metal in the DFT code (1 atoms): 8 s on 8 vCPUs (AMD EPYC).", "r²SCAN+rVV10 relaxation of a clean slab (64 atoms): 401 s on 16 vCPUs (AMD EPYC).", "search for sites and paths on the learned potential PET-MAD-S v1.6.0 (65 atoms): 554 s on 8 vCPUs (AMD EPYC).", "r²SCAN+rVV10 single points that steer the search in the DFT code, 9 runs (65 atoms): 50 to 653 s each on 16 vCPUs (AMD EPYC, Intel Xeon).", "search for sites and paths on the learned potential PET-OMat-S v1.0.0, corrected to the DFT points so far, 9 runs (65 atoms): 127 to 511 s each on 8 vCPUs (AMD EPYC, Intel Xeon).", "r²SCAN+rVV10 points that settle a minimum, and its search for lower states, in the DFT code, 2 runs (65 atoms): 350 to 796 s each on 16 vCPUs (AMD EPYC, Intel Xeon).", "r²SCAN+rVV10 points that settle a saddle, and its search for lower states, in the DFT code, 3 runs (65 atoms): 458 to 819 s each on 16 vCPUs (AMD EPYC, Intel Xeon).", "r²SCAN+rVV10 single point of a clean slab, with the search for lower states, in the DFT code (64 atoms): 269 s on 16 vCPUs (AMD EPYC).", "r²SCAN+rVV10 states of a free atom in the DFT code (1 atoms): 40 s on 8 vCPUs (AMD EPYC).", "r²SCAN+rVV10 single points for the adatom's vibrations in the DFT code, 2 runs (65 atoms): 377 to 1,138 s each on 16 vCPUs (AMD EPYC, Intel Xeon).", "PBEsol relaxation of a bulk metal in the DFT code (1 atoms): 7 s on 8 vCPUs (AMD EPYC).", "PBEsol relaxation of a clean slab, 2 runs (64 atoms): 18 to 155 s each on 16 vCPUs (AMD EPYC).", "PBEsol single point of a clean slab, with the search for lower states, in the DFT code (64 atoms): 129 s on 16 vCPUs (AMD EPYC).", "PBEsol states of a free atom in the DFT code (1 atoms): 14 s on 8 vCPUs (AMD EPYC).", "PBEsol points that settle a minimum, and its search for lower states, in the DFT code (65 atoms): 304 s on 16 vCPUs (AMD EPYC).", "PBEsol points that settle a saddle, and its search for lower states, in the DFT code, 2 runs (65 atoms): 235 to 1,006 s each on 16 vCPUs (AMD EPYC, Intel Xeon).", "RPBE relaxation of a bulk metal in the DFT code (1 atoms): 6 s on 8 vCPUs (AMD EPYC).", "RPBE relaxation of a clean slab, 2 runs (64 atoms): 25 to 197 s each on 16 vCPUs (AMD EPYC).", "RPBE single point of a clean slab, with the search for lower states, in the DFT code (64 atoms): 148 s on 16 vCPUs (AMD EPYC).", "RPBE states of a free atom in the DFT code (1 atoms): 16 s on 8 vCPUs (AMD EPYC).", "RPBE points that settle a minimum, and its search for lower states, in the DFT code, 5 runs (65 atoms): 400 to 1,116 s each on 16 vCPUs (AMD EPYC, Intel Xeon).", "RPBE points that settle a saddle, and its search for lower states, in the DFT code, 4 runs (65 atoms): 206 to 1,020 s each on 16 vCPUs (AMD EPYC, Intel Xeon).", "RPBE single points that steer the search in the DFT code, 8 runs (65 atoms): 45 to 488 s each on 16 vCPUs (AMD EPYC, Intel Xeon)."]}